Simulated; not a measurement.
{"formula": "InSiTe", "space_group": "R-3m", "property": "spin–orbit splittings at the band edges", "method": {"name": "r²SCAN with spin–orbit coupling", "program": "dft", "known_error": "In our tests on 11 semiconductors with no atom heavier than tellurium, r²SCAN's split-off energies were typically 5% under the measured ones (in Carrier and Wei, arXiv:cond-mat/0403409), while its gaps are usually too narrow, and its spin splittings have had only one test against measurement (Sakano et al., arXiv:1205.3005)."}, "notes": ["The bands, and so the gap, were made self-consistent with spin–orbit coupling, with no atom moved.", "The crystal has an inversion, which with time reversal keeps every level twofold, so no band's spins are split.", "Coordinates of k are in the reciprocal axes of the conventional cell.", "The remaining notes are on the crystal's structure and ground state.", "Without spin–orbit coupling, a narrow gap in r²SCAN+rVV10 of a compound of Sb, Te, Hg or Tl can be too wide as well as too narrow.", "With spin–orbit coupling a gap in r²SCAN+rVV10 is usually too narrow, so it needn't be nearer the real one than the gap without."], "caution": "The crystal's structure or ground state is in some doubt; see the notes after the results.", "values": {"r²SCAN_gap_without_the_coupling_eV": 0.62, "r²SCAN_gap_with_the_coupling_eV": 0.5, "valence_top_at": "zone-boundary point k = (0, 0, 1.5)", "conduction_bottom_at": "zone-boundary point k = (0, 0, 1.5)", "valence_spin_splitting_meV": 0, "valence_spin_splitting_coefficient_α_eV_Å": 0, "conduction_spin_splitting_meV": 0, "conduction_spin_splitting_coefficient_α_eV_Å": 0}, "structure": {"cell": {"a": 4.104, "c": 36.788}, "sites": [["In", "6c", 0, 0, 0.2463], ["Si", "6c", 0, 0, 0.1761], ["Te", "6c", 0, 0, 0.3799]], "relaxed_in": "r²SCAN+rVV10", "starting_structure": "a guess, made by putting other elements into a structure that a learned potential had relaxed, and scaling its cell"}, "ground_state": {"method": "r²SCAN+rVV10", "program": "dft", "energy_above_hull_meV_per_atom": 100, "magnetic_order": "none"}, "notes_on_the_results": {"notes": ["Without the coupling, neither edge is a threefold level that lies clear of the other bands, so no split-off energy is given.", "The remaining notes are on the crystal's structure and ground state.", "The crystal's relaxation moved far from the starting structure."]}, "run_times": {"this_property": ["r²SCAN single point, 2 runs (6 atoms): 5 s (256 k-points) and 7 s (64 k-points) on 4 vCPUs (AMD EPYC).", "r²SCAN single point with band energies, 2 runs (6 atoms, 128 k-points): 5 s (bands at 3 k-points) and 8 s (bands at 89 k-points) on 4 vCPUs (AMD EPYC).", "r²SCAN+SOC single point with band energies (6 atoms, 100 k-points, with a search for the band edges over many further k-points): 8 s on 16 vCPUs (AMD EPYC).", "Together these used 3.8 vCPU-minutes."]}}